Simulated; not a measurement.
{"formula": "Ca2Rh2In3Sn", "space_group": "Cm", "property": "relaxed structure and formation energy", "method": {"name": "r²SCAN", "program": "dft", "known_error": "On alloys and other crystals with few anions or none in our tests, it missed measured formation enthalpies by 0.05 eV per atom and volumes by 1.5% on average. Its competing phases and elements may have used any of our builds. Put on one zero, their energies agreed within 0.13 meV per atom in nine of ten, but about one magnetic run in fifty ended in another state."}, "notes": ["A learned potential took the relaxation's first steps, and DFT finished it. No distortion of lower symmetry was looked for, except any that an order of spins or orbitals brings, so the crystal may be unstable against one.", "The values with spin–orbit coupling rest on a further run, with no atom moved. All the others leave it out.", "The hull is built from a list of measured and predicted phases of these elements, in the same method. Most of those were relaxed by a learned potential and then loosely by DFT, which in a few left the potential's cell as it was.", "In our tests the cohesive energies of 22 transition metals missed by 0.4 eV per atom on average, and a compound carries its elements' errors in proportion.", "The states at the Fermi level are averaged over about 0.1 eV.", "A label such as Ca1 counts that element's sites, in the structure's order.", "The formation energy is relative to fcc Ca, fcc Rh, tetragonal In and grey Sn.", "Our list of phases has no other structure of this formula, so none was compared.", "r²SCAN puts grey tin, the reference for Sn, about 0.1 eV per atom too far below white tin, the metal (against the real difference in Mehl et al., arXiv:2010.07168). So a metal's formation energy can be about 0.1 eV too high for each Sn atom, as our fit to measured intermetallics also finds, with a wide scatter. That changes its energy above the hull only where elemental Sn is a competing phase."], "values": {"formation_energy_eV_per_atom": -0.653, "energy_above_hull_meV_per_atom": 0, "cohesive_energy_eV_per_atom": 3.84, "band_gap_eV": 0.0, "states_at_fermi_level_per_eV_per_atom": 0.48, "unenhanced_sommerfeld_coefficient_mJ_per_K2_per_mol_of_atoms": 1.13, "density_g_per_cm3": 7.0, "volume_Å3_per_atom": 22.22, "magnetic_order": "none", "formation_energy_with_spin_orbit_eV_per_atom": -0.654, "band_gap_with_spin_orbit_eV": 0.0, "states_at_fermi_level_with_spin_orbit_per_eV_per_atom": 0.48, "dimensions_of_bonding": 3, "is_polar": true, "nearest_neighbours_Å": {"Rh–Sn": 2.71, "Rh–In": 2.74, "Ca–Rh": 2.91}, "neighbours": {"Ca1": "3 Rh (1 at 2.91 and 2 at 3.22 Å), 7 In at 3.31 to 3.49 Å and 3 Sn (1 at 3.37 and 2 at 3.49 Å)", "Ca2": "3 Rh (1 at 2.95 and 2 at 3.19 Å), 2 Sn at 3.31 Å and 8 In at 3.32 to 3.51 Å", "Rh1": "2 Sn at 2.72 Å, 4 In (1 at 2.75, 1 at 2.77 and 2 at 2.80 Å) and 3 Ca (1 at 2.91 and 2 at 3.22 Å)", "Rh2": "1 Sn at 2.71 Å, 5 In (3 at 2.74 and 2 at 2.80 Å) and 3 Ca (1 at 2.95 and 2 at 3.19 Å)", "In1": "3 Rh (1 at 2.77 and 2 at 2.80 Å), 4 In (1 at 3.05, 2 at 3.15 and 1 at 3.23 Å) and 5 Ca (2 at 3.31, 1 at 3.39 and 2 at 3.51 Å)", "In2": "3 Rh (2 at 2.74 and 1 at 2.75 Å), 1 In at 3.05 Å, 3 Sn (1 at 3.19 and 2 at 3.20 Å) and 5 Ca (2 at 3.32, 1 at 3.39 and 2 at 3.45 Å)", "In3": "3 Rh (1 at 2.74 and 2 at 2.80 Å), 1 Sn at 3.06 Å, 3 In (2 at 3.15 and 1 at 3.23 Å) and 5 Ca (2 at 3.32, 1 at 3.40 and 2 at 3.49 Å)", "Sn": "3 Rh (1 at 2.71 and 2 at 2.72 Å), 4 In (1 at 3.06, 1 at 3.19 and 2 at 3.20 Å) and 5 Ca (2 at 3.31, 1 at 3.37 and 2 at 3.49 Å)"}, "lowest_mixture_of_other_formulas": [{"formula": "CaRhIn2", "space_group": "Pnma", "share_of_atoms": 0.667, "formation_energy_eV_per_atom": -0.633, "structure_is_from": "the Materials Project"}, {"formula": "Ca2Rh2InSn3", "space_group": "Cm", "share_of_atoms": 0.333, "formation_energy_eV_per_atom": -0.692, "structure_is_from": "OQMD"}], "energy_above_that_mixture_meV_per_atom": -1}, "structure": {"cell": {"a": 10.519, "b": 4.392, "c": 7.697, "beta": 90.32}, "sites": [["Ca", "2a", 0, 0, 0], ["Ca", "2a", 0.1293, 0, 0.5017], ["Rh", "2a", 0.2767, 0, 0.992], ["Rh", "2a", 0.8491, 0, 0.5044], ["In", "2a", 0.415, 0, 0.2988], ["In", "2a", 0.4202, 0, 0.6946], ["In", "2a", 0.7129, 0, 0.1995], ["Sn", "2a", 0.7135, 0, 0.8026]], "relaxed_in": "r²SCAN", "before_relaxation": {"source": "a calculated one from the Open Quantum Materials Database", "space_group": "Cm", "cell": {"a": 10.527, "b": 4.413, "c": 7.788, "beta": 90.35}, "sites": [["Ca", "2a", 0, 0, 0], ["Ca", "2a", 0.1331, 0, 0.5009], ["Rh", "2a", 0.2786, 0, 0.9926], ["Rh", "2a", 0.8508, 0, 0.5041], ["In", "2a", 0.4185, 0, 0.2987], ["In", "2a", 0.4236, 0, 0.696], ["In", "2a", 0.713, 0, 0.2], ["Sn", "2a", 0.7143, 0, 0.8016]]}}, "notes_on_the_results": {"notes": ["The relaxed crystal is itself among the listed phases, one from OQMD.", "No lower state came from starting with parallel or opposed spins."]}, "run_times": {"relaxation_and_ground_state": ["The learned potential PET-MAD, first guess at the structure, which DFT may not use (8 atoms): 14 s on 4 vCPUs (AMD EPYC).", "r²SCAN single point, 7 runs (8 atoms): from 17 s (200 k-points, light settings) to 30 s (200 k-points, spin-polarised, light settings) on 4 vCPUs (AMD EPYC), summing to 2.6 min.", "r²SCAN single point, 5 runs: from 15 s (8 atoms, 540 k-points) to 34 s (16 atoms, 120 k-points, spin-polarised, light settings) on 16 vCPUs (AMD EPYC), summing to 1.8 min.", "r²SCAN relaxation (8 atoms, 240 k-points, 5 steps): 20 s on 16 vCPUs (AMD EPYC).", "r²SCAN single point with band energies (8 atoms, 240 k-points, bands at 377 k-points): 21 s on 16 vCPUs (AMD EPYC).", "r²SCAN single point with density of states (8 atoms, 108 k-points, 864-point k-mesh for the density of states): 16 s on 16 vCPUs (AMD EPYC).", "r²SCAN+SOC single point with density of states (8 atoms, 108 k-points, 864-point k-mesh for the density of states): 60 s on 16 vCPUs (AMD EPYC).", "Together these used 71 vCPU-minutes."]}}